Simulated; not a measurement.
{"formula": "In2O3", "space_group": "Ia-3", "property": "point defect", "of": {"defect": "Li on In's site", "site": ["In", "24d", 0.2839, 0, 0.25]}, "method": {"name": "DD-RSH-CAM supercell at one k-point, with the atoms relaxed from where r²SCAN left them after a search in PBEsol, and corrected for its size, with r²SCAN's changes of energy in a larger supercell of 160 atoms", "program": "VASP 6.6.1, with our DFT code for the band gap and the permittivities, and pydefect 0.10.1 for the correction", "known_error": "This sort of defect wasn't checked systematically, but donors' levels deeper than 0.1 eV were 0.4 eV from measured ones on average, and anion vacancies' 0.2 eV; those tests had no larger supercell and no relaxation in the hybrid. This method failed a later check on impurities of many sorts, though it would have passed without the cases in Ge. It missed 6 of 24 measured levels, and we allowed at most a fifth. With each missed one put at a band edge, it was off by 19% of the gap on average, and a guess of mid-gap by 28%. That leaves out 82 more, which it hadn't settled or hadn't been run for. Of the 17 in hosts other than Ge it missed 3, and was off by 14%, against that guess's 25%."}, "notes": ["VASP then relaxed the perfect cell and eight of the defect's structures in DD-RSH-CAM, on the same lattice. The perfect cell's atoms moved by up to 0.02 Å, which gained 0.05 eV, and the defect's structures were given the same moves beforehand. The valence-band top is the perfect cell's highest level, moved by r²SCAN's step from its k-point to the true top. The gap of 3.70 eV is DD-RSH-CAM's by our DFT code on r²SCAN's structure, plus the 0.01 eV by which relaxing widened it at the cell's k-point. DD-RSH-CAM's share of exact exchange falls from 100% at short range to 23% at long range, which is the inverse of the crystal's electronic permittivity, and is half way between at 0.3 Å.", "This Li has no valence electron left to give once the defect's charge is −2, so at 0 the further holes are on the host's atoms. Only the nearest neighbours are listed, so longer bonds may be left out. An element's sites are numbered in the order in which the structure lists them.", "In our tests on nine oxides of Zn, Cd or main-group metals, DD-RSH-CAM's gap was always wider than the measured one, by 0.7 eV on average. So this gap may be too wide, and levels may lie nearer one edge or both than is given.", "The remaining notes are on the crystal's structure and ground state.", "The gap of an oxide of Zn, Cd, In or tetravalent Sn in r²SCAN is often half the real one."], "caution": "Some of these results are doubtful; see the notes after them.", "structure": {"cell": {"a": 10.158}, "sites": [["In", "8a", 0, 0, 0], ["In", "24d", 0.2839, 0, 0.25], ["O", "48e", 0.0954, 0.1402, 0.6321]], "relaxed_in": "r²SCAN", "starting_structure": "a measured one from the Crystallography Open Database"}, "values": {"host_band_gap_eV": 3.7, "stable_charges": null, "transition_levels": [{"charges": "+3/+1", "above_valence_band_eV": null, "below_conduction_band_eV": null}, {"charges": "+1/0", "above_valence_band_eV": null, "below_conduction_band_eV": null}, {"charges": "0/-2", "above_valence_band_eV": 2.57, "below_conduction_band_eV": 1.13}]}, "ground_state": {"method": "r²SCAN", "program": "our DFT code", "energy_above_hull_meV_per_atom": 0, "magnetic_order": "none"}, "notes_on_the_results": {"notes": ["Charges from +4 to −2 were calculated, in a supercell of 80 atoms whose images lie 10.2 Å apart. There, at one mean-value k-point, away from Γ, VASP relaxed 88 defect structures with PBEsol, and then, with r²SCAN, the best at each charge that the defect held. A relaxation stops, often at its first step in the second functional, once it is predicted to gain under 4 meV more in the first or 8 meV in the second, and that gain is counted. One that runs out of steps may have up to 50 meV left. The size correction (after Kumagai and Oba) uses a static permittivity of 10.5. Each of two sites of In had its own search through the charges. The numbers here are for the site In2, on which the defect costs least in r²SCAN, to within 0.05 eV, at a charge of 0.", "The study in r²SCAN has these doubts. At a charge of +1, but for the move of the valence-band top to HSE06's, holes are bound hardly more deeply than in the perfect crystal, if at all, and may lie on the host. So that charge isn't counted. The closed shell at a charge of +2 came out unstable beside a stable open one, from whose structure it wasn't started. So a lower form or spin of it may have been missed, and its energy and levels aren't settled. Whether a charge more positive than 0 is stable isn't known, since that turns on an energy that this method can't give. The hybrid started only from its structures, so a level beside a charge of +2 and +1 isn't settled here either.", "With r²SCAN, VASP also relaxed the states that are stable or nearly so in a larger supercell, of 160 atoms whose images lie 14.4 Å apart, and corrected them likewise. That changed their energies by +0.10 eV at +3, +0.11 eV at +2, +0.05 eV at +1, 0.00 eV at 0, +0.11 eV at −1 and +0.03 eV at −2. DD-RSH-CAM wasn't run in that cell, and its energies at those charges are given the same changes.", "As the Fermi level rises through the gap, the defect's charge seems to go from +3 to +1, then 0, then −2. (+3/+1) isn't settled, and came out 0.96 eV above the valence-band top and 2.74 eV below the conduction-band bottom. It takes more than one electron at once, but there the charge +2 lies 0.06 eV higher, so near that a negative U isn't shown. (+1/0) isn't settled, and came out 2.29 eV above the valence-band top and 1.40 eV below the conduction-band bottom. (0/−2) lies 2.57 eV above the valence-band top and 1.13 eV below the conduction-band bottom. It takes more than one electron at once, but there the charge −1 lies 0.05 eV higher, so near that a negative U isn't shown.", "Counting from the valence-band top, the study from r²SCAN's energies, in HSE06's gap of 2.6 eV, has (+3/+1) at 0.11 eV; (+1/0) at 1.17 eV; (0/−2) at 1.64 eV. That puts (+3/+1) 2.48 eV, (+1/0) 1.42 eV and (0/−2) 0.95 eV below HSE06's conduction-band bottom. Not all of that study's levels are settled.", "At a charge of −2, it has 6 O at 2.12 to 2.40 Å, where In had 6 O at 2.14 to 2.21 Å. At a charge of 0, it has 6 O at 2.10 to 2.32 Å, where In had 6 O at 2.14 to 2.21 Å, and 2 O atoms have moved 0.8 Å off their sites, and two O have formed a bond of 1.48 Å. At a charge of +1, with one unpaired electron and 92% of the atoms' spin on two O, it has 6 O at 1.99 to 2.29 Å, where In had 6 O at 2.14 to 2.21 Å, and lies 0.4 Å off the site, and 2 O atoms have moved 0.9 Å off their sites, and two O have formed a bond of 1.30 Å. At a charge of +3, with one unpaired electron and 93% of the atoms' spin on three O, it has 5 O at 1.87 to 2.22 Å, where In had 6 O at 2.14 to 2.21 Å (of which 1 O is now 2.34 Å away), and lies 0.7 Å off the site, and one O atom has moved 1.6 Å off its site, and two O have formed a bond of 1.31 Å.", "At a charge of +4 the run of a structure that isn't among the stable ones in r²SCAN didn't finish soundly, and is left out.", "The defect's own relaxation in DD-RSH-CAM gained 0.67 eV at +3, 0.24 eV at +2, 0.28 eV at +1, 0.16 eV at 0, 0.09 eV at −1 and 0.09 eV at −2.", "The following capture's numbers are only for information, and aren't settled, since its level isn't. At a charge of 0 the defect can capture a hole from the valence-band top, which frees 2.29 eV. The atoms then move, by 3.3 amu^½ Å in mass-weighted distance, and give 1.77 eV to phonons, so the emission peaks at 0.53 eV. Of that relaxation, 0.30 eV is the correction for the cell's size, mostly for the ions' polarisation beyond it. The motion and its forces are only those within the cell. By the forces that set off that motion, the phonons' mean energy is 77 meV, and so the Huang–Rhys factor is 23. That makes the band 0.87 eV wide at half its height in the cold, and 0.91 eV at 300 K. The two states' parabolas cross 0.04 eV up, which is the classical barrier to capture without light. Any error in DD-RSH-CAM's gap passes into these energies.", "The levels on the other site are only for information, and are from r²SCAN's energies in the first supercell, counted from HSE06's valence-band top. On In1 it costs 0.45 eV more in mid-gap, and has (+2/+1) at 0.91 eV; (+1/−1) unsettled at 1.16 eV; (−1/−2) at 1.53 eV.", "This defect has no settled list of stable charges in r²SCAN, HSE06 or DD-RSH-CAM, so the functionals aren't compared on those, or on whether it has donor or acceptor levels. The one level that can be compared is (0/−2): r²SCAN and DD-RSH-CAM put it 63% and 69% of the way up their gaps, and differ by 6% of the gap. Levels that aren't settled in HSE06 or DD-RSH-CAM are left out of this comparison, and the functionals may differ more on those. These results aren't independent: each hybrid starts from r²SCAN's structures and spins and tries no other charge, and r²SCAN takes HSE06's band edges.", "Across a series of dopants on In's site in this crystal, r²SCAN and HSE06 mostly agree on the trend of the levels that both give as values. Among 13 dopants, 40 pairs of those levels have the same charges and lie at least 5% of the gap apart in some functional, and both put 38 of these pairs in the same order. That leaves out any level that one of them doesn't settle, on which they may agree less. On whether a dopant can turn positive, negative, both or neither anywhere in the gap, they agree for 12 of the 14 whose stable charges both give. DD-RSH-CAM has too few of those levels to be compared."]}, "run_times": {"this_property": ["Our DFT code, r²SCAN DFPT permittivity and Born charges with their ground state (40 atoms, 3×3×3 k-mesh, further k-points of its own for the field's response): 66 s on 16 vCPUs (AMD EPYC).", "Our DFT code, RPA@r²SCAN dielectric matrix at one q-point with its ground state (40 atoms, 1 k-point, 2,186 empty bands, 100 eV screening cutoff): 75 s on 16 vCPUs (AMD EPYC).", "Our DFT code, DD-RSH-CAM single point (40 atoms, 3×3×3 k-mesh): 2.2 min on 16 vCPUs (AMD EPYC).", "Our DFT code, DD-RSH-CAM's screened stand-in single point with band energies (40 atoms, 3×3×3 k-mesh, bands at 4 k-points): 3.5 min on 32 vCPUs (AMD EPYC).", "Our DFT code, r²SCAN single point (40 atoms, 3×3×3 k-mesh): 7 s on 4 vCPUs (AMD EPYC).", "Our DFT code, HSE06 single point with band energies (40 atoms, 3×3×3 k-mesh, bands at 4 k-points): 1.7 min on 32 vCPUs (AMD EPYC).", "Our DFT code, r²SCAN single point with band energies (40 atoms, 32 k-points, bands at 4 k-points): 18 s on 4 vCPUs (AMD EPYC).", "Our DFT code, r²SCAN DFPT Γ-point phonons, permittivity and Born charges with their ground state (40 atoms, 3×3×3 k-mesh, further k-points of its own for the field's response): 2.6 min on 16 vCPUs (AMD EPYC).", "pydefect, finite-size charge corrections, 110 runs: 2 to 7 s each on 4 vCPUs, summing to 5.2 min.", "Its runs, timed or not, include those on the perfect crystal, and the semilocal search for the defect's structures."]}}